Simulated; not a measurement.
{"formula": "TiS2", "space_group": "P-3m1", "property": "point defect", "of": {"defect": "Cl on S's site"}, "method": {"name": "HSE06 supercell at one k-point, with the atoms held where r²SCAN+rVV10 left them after a search in PBEsol, and corrected for its size", "program": "VASP 6.6.1, with our DFT code for the band gap and the permittivities, and pydefect 0.10.1 for the correction", "known_error": "Twenty donors' levels were 0.13 eV from measured ones on average, but the eight deeper than 0.1 eV were 0.3 off and the worst 1.2."}, "notes": ["Charges from +1 to −1 were calculated, in a supercell of 54 atoms whose images lie 10.2 Å apart. There, at one mean-value k-point, away from Γ, VASP relaxed seven defect structures with PBEsol, and then, with r²SCAN+rVV10, the best at each charge that the defect held. A relaxation stops, often at its first step in the second functional, once it is predicted to gain under 4 meV more in the first or 8 meV in the second, and that gain is counted. One that runs out of steps may have up to 50 meV left. The size correction (after Kumagai and Oba) uses a static permittivity of 9 to 163 by axis.", "Only the nearest neighbours are listed, so longer bonds may be left out.", "A shallow level's depth isn't the hybrid's own, since the model takes its mass and permittivity from the study in r²SCAN."], "caution": "Some of these results are doubtful; see the notes after them.", "values": {"host_band_gap_eV": 0.62, "stable_charges": [1, 0], "transition_levels": [{"charges": "+1/0", "above_valence_band_eV": 0.62, "below_conduction_band_eV": 0.0, "kind": "shallow donor"}]}, "structure": {"cell": {"a": 3.411, "c": 5.74}, "sites": [["Ti", "1a", 0, 0, 0], ["S", "2d", "1/3", "2/3", 0.2448]], "relaxed_in": "r²SCAN+rVV10", "starting_structure": "a measured one from the Crystallography Open Database"}, "ground_state": {"method": "r²SCAN+rVV10", "program": "our DFT code", "energy_above_hull_meV_per_atom": 0, "magnetic_order": "none"}, "notes_on_the_results": {"notes": ["VASP then ran HSE06 on two of the defect's structures and on the perfect cell, with the atoms held. Those are the states that were stable in r²SCAN or might become so, and the hybrid hasn't tested any other charge. The valence-band top is the perfect cell's highest level, moved by r²SCAN's step from its k-point to the true top, and the gap of 0.6 eV is HSE06's by our DFT code.", "As the Fermi level rises through the gap, the defect's charge goes from +1 to 0. (+1/0) is shallow: no deeper state of its electron was found, and a hydrogen-like model with a calculated band mass of 0.6 free-electron masses binds it by under 0.01 eV. No negative state was found to be stable in the gap.", "Counting from the valence-band top, the study from r²SCAN+rVV10's energies, in the same gap, has (+1/0) shallow, under 0.01 eV from the conduction-band bottom by a hydrogen-like model.", "At a charge of +1, it has 3 Ti at 2.56 Å, where S had 3 Ti at 2.42 Å.", "At a charge of −1 the extra electrons spread widely from each of the search's usual starting structures that settled in PBEsol, whose conduction band lies too low. So three distorted starting structures were relaxed again at a k-point where that band lies 0.30 eV higher. None gave a settled structure with those electrons localised in the gap. A DX centre isn't ruled out.", "The remaining notes are on the crystal's structure and ground state.", "In r²SCAN+rVV10, a gap as narrow as this crystal's is often half the real one, or less."]}, "run_times": {"this_property": ["Our DFT code, r²SCAN single point, 2 runs (3 atoms): 4 s (196 k-points) and 5 s (847 k-points) on 4 vCPUs (AMD EPYC).", "Our DFT code, r²SCAN single point with band energies, 4 runs (3 atoms): from 4 s (450 k-points, bands at 6 k-points) to 6 s (450 k-points, bands at 232 k-points) on 4 vCPUs (AMD EPYC), summing to 20 s.", "Our DFT code, HSE06 single point with band energies (3 atoms, 288 k-points, bands at 3 k-points): 19 s on 16 vCPUs (AMD EPYC).", "Our DFT code, HSE06 single point (3 atoms, 288 k-points): 8 s on 16 vCPUs (AMD EPYC).", "Our DFT code, r²SCAN DFPT Γ-point phonons, permittivity and Born charges with their ground state (3 atoms, 847 k-points, 1,372-point k-mesh for the density and further k-points of its own for the field's response): 27 s on 16 vCPUs (AMD EPYC).", "pydefect, finite-size charge corrections, 8 runs: 3 s each on 4 vCPUs (AMD EPYC), summing to 24 s.", "Its runs, timed or not, include those on the perfect crystal, and the semilocal search for the defect's structures."]}}